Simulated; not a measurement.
{"property": "core-level binding energies and their shifts (XPS)", "surface": "bare Pt(111)", "species": "What this step leaves on the surface.", "step": "Dissociative adsorption, on bare Pt(111): CCTBA dissociates at its Co–C bond", "equation": "CCTBA → CO* + C₁₁H₁₀Co₂O₅*", "notation": "A star marks what is bound to the surface.", "molecules": ["CCTBA, dicobalt hexacarbonyl tert-butylacetylene"], "structure_from": "r²SCAN+rVV10 in our DFT code relaxed it, after a search with a learned potential. In that functional the step's energy is -5.49 eV, where a negative one is downhill. That doesn't show that the step occurs, and the product may have lower forms.", "series": ["Core levels after a step on several surfaces: CCTBA dissociates at its Co–C bond, changing the surface"], "slab": "The slab was cut from the bulk crystal, with 4 atomic layers. The lowest 2 are held at the bulk's places. Here its cell has 64 Pt, 12 C, 2 Co, 6 O and 10 H in all, on 1.07 nm², which makes 0.94 of the added species per nm².", "definition": "A binding energy is the energy that takes one electron out of that atom's core shell, with the other electrons relaxed and the nuclei held, as in the main line of an X-ray photoelectron spectrum (XPS). It counts from the Fermi level. For a shift from a gas, the clean face's work function is added. A shift is this line less the other, so that a positive one is a higher binding energy. Its initial-state part is the change in the depth of the shell's Kohn–Sham level without a hole, and its final-state part is the rest, which is negative where the hole is better screened. Satellites, multiplets and vibrations are left out.", "method": "Plane-wave PAW DFT in VASP 6.6.1, in r²SCAN, RPBE and PBEsol, all on that one structure, with a cutoff of 450 eV, real-space projectors, Gaussian smearing of 0.15 eV, a Γ-centred 3×3 mesh, and the Coulomb kernel cut off across the vacuum. The PAW files are Pt, C, Co, O and H. Each energy is the difference of two self-consistent total energies, with and without the hole (ΔSCF). The hole is spherical and has no spin, and the rest of the core is frozen. The runs have no spin. The electron goes to the Fermi level. Our own classical correction, for a charge and its mirror image with the calculated dipole, takes out the repulsion of the hole's periodic images. Charges are Bader's, from critic2, and count the hole's own. They're only a rough guide to a shift, since a hole makes its atom's basin swell, and the border between two atoms of one element moves easily. So a species' gain of Bader electrons overstates what the hole draws from the slab, most of all where its atom is bonded to the surface. A bond here is a distance within about 0.4 Å of the sum of two covalent radii.", "scale": "The calculation gives only differences, so each functional is made to match one measured line of each element, which no shift depends on: Co 2p3/2 at 778.06 eV from the Fermi level in CoTe₂ (as given by Shelke et al., 2025); C 1s at 290.84 eV in CH4 gas (as given by Wang and Chong, 2025); O 1s at 539.9 eV in H2O gas (as given by Ozaki et al., 2016); Pt 4f7/2 at 71.07 eV from the Fermi level in platinum (as given by NIST Technical Note 1289).", "known_errors": "Our lab check was on faces of metals, clean and with atoms or small molecules. r²SCAN missed 19 measured shifts of the substrate's own top atoms by 0.07 eV on average, or 20% of their mean size (RPBE by 0.06 eV and PBEsol by 0.06 eV), and by 0.1 at most, and had the right sign in 15 of the 15 of 0.2 eV or more. It missed 34 binding energies by 0.20 eV on average, or 0.05% (RPBE by 0.26 eV and PBEsol by 0.27 eV), and by 0.7 at most. In a change of those from one species or surface to another it missed by 0.29 eV, or 23% of the changes' mean size. That met our own marks. It had no case like this one, with such a species on this sort of substrate, so these values' errors may be larger. A transition metal's own line in a compound is less sure: r²SCAN missed 6 measured shifts of Ti, Cr, Fe and Co between gases by 0.45 eV on average, or 18% (HSE06 by 0.30 eV). The scale of Co is set in a metallic crystal, and carries over to other materials less well. On such scales r²SCAN's binding energies of gases were off from measurements by -0.1 to +0.1 eV for Sn, -1.2 to -0.3 eV for Ti, -1.1 to -0.3 eV for Cr, +0.3 to +0.4 eV for Fe and +0.2 to +0.9 eV for Co (at most 0.3%), and no other element was tested. A distance between such a line and another element's has that error too, and shifts between like compounds should be surer. On the molecules by which we chose the PAW files, r²SCAN's shifts differed on average from those of all-electron PySCF, whose whole core relaxes, by 0.04 eV for Co (5%; 2 molecules; 0.17 eV in the final-state part alone), 0.05 eV for C (1%; 10 molecules; 0.03 eV in the final-state part alone), 0.03 eV for O (2%; 8 molecules; 0.05 eV in the final-state part alone) and 0.03 eV for Pt (2%; 3 molecules; 0.05 eV in the final-state part alone). In tests on Al, Cu or Ru, a line moved by 0.02 eV on average and 0.07 at most with the holes twice as far apart, at the same coverage (6 holes, in PBEsol); by 0.01 eV on average and 0.02 at most with a finer k-mesh (6 holes, in PBEsol); by 0.04 eV on average and 0.14 at most with a cutoff of 600 eV and exact projectors (6 holes, in r²SCAN). At the top of a tall species the holes' distance moved one by 0.11 eV. No thicker slab of a metal was tested. No shift of a surface species from a free molecule was checked against measurements, and such a one also has the error of the face's vacuum level. The lines are for this coverage, and include the field of the species in the other cells. In three PBEsol tests outside metals, a quarter of the coverage moved a line by 0.14 to 0.37 eV, or 14 to 27% of the species' change to the vacuum level. A line also depends on its structure: bonds 0.02 Å shorter moved one molecule's Hf 4f by 0.22 eV.", "doubts_on_the_structure": ["The program warned of the electronic state or energy of the lowest product (unconfirmed nonmagnetic state)."], "not_calculated": "The lines of 3 further sorts of atom in or beside the species.", "substrate": {"about": "Its own lines are of a hole in a supercell of 64 atoms of the bulk crystal, at the slab's calculated lattice. The scales' crystals have lattices of their own, so even a pure metal's line can differ a little from the one that sets its scale.", "binding_energy_eV": {"Pt 4f7/2": {"r²SCAN": 71.06, "RPBE": 71.06, "PBEsol": 71.06}}, "clean_face's_work_function_eV": {"r²SCAN": 5.79, "RPBE": 5.53, "PBEsol": 5.84}, "work_function_with_the_species_in_r²SCAN_eV": 5.29}, "lines": [{"line": "Co 2p3/2", "atom": "Co1", "which_is": "Co in C11H10Co2O5, bonded to 4 C, and to 2 Pt of the surface", "atoms_like_it_with_itself": 1, "bond_lengths_ang": {"C": [1.75, 1.87, 1.96, 2.08], "surface Pt": [2.49, 2.52]}, "height_over_the_clean_face's_outermost_heavy_atom_ang": 2.1, "binding_energy_eV": {"r²SCAN": 778.89, "RPBE": 778.91, "PBEsol": 778.92}, "shifts": [{"from": "free CCTBA's Co bonded to 5 C and Co", "eV": {"r²SCAN": -2.2, "RPBE": -2.29, "PBEsol": -2.1}, "initial-state_part_in_r²SCAN_eV": 0.22, "final-state_part_in_r²SCAN_eV": -2.42}], "in_r²SCAN": {"bader_charge_without_and_with_the_hole_e": [0.59, 0.41], "species'_gain_of_bader_electrons_with_the_hole": 1.03, "correction_for_the_hole's_images_already_included_eV": 0.0}}, {"line": "C 1s", "atom": "C2", "which_is": "C in CO, bonded to O, and to 3 Pt of the surface", "atoms_like_it_with_itself": 1, "bond_lengths_ang": {"O": [1.18], "surface Pt": [2.08, 2.08, 2.12]}, "height_over_the_clean_face's_outermost_heavy_atom_ang": 1.4, "binding_energy_eV": {"r²SCAN": 285.74, "RPBE": 285.68, "PBEsol": 285.87}, "shifts": [{"from": "free CCTBA's C bonded to O and Co (the mean of 6 such atoms, at 293.23 eV in r²SCAN, which lie from 293.15 to 293.38)", "eV": {"r²SCAN": -1.71, "RPBE": -1.68, "PBEsol": -1.54}, "initial-state_part_in_r²SCAN_eV": 0.96, "final-state_part_in_r²SCAN_eV": -2.67}], "in_r²SCAN": {"bader_charge_without_and_with_the_hole_e": [0.9, 0.15], "species'_gain_of_bader_electrons_with_the_hole": 1.2, "correction_for_the_hole's_images_already_included_eV": 0.0}}, {"line": "O 1s", "atom": "O3", "which_is": "O in CO, bonded to C", "atoms_like_it_with_itself": 1, "bond_lengths_ang": {"C": [1.18]}, "height_over_the_clean_face's_outermost_heavy_atom_ang": 2.6, "binding_energy_eV": {"r²SCAN": 530.35, "RPBE": 530.38, "PBEsol": 530.48}, "shifts": [{"from": "free CCTBA's O bonded to C", "eV": {"r²SCAN": -3.38, "RPBE": -3.4, "PBEsol": -3.23}, "initial-state_part_in_r²SCAN_eV": -0.51, "final-state_part_in_r²SCAN_eV": -2.87}], "in_r²SCAN": {"bader_charge_without_and_with_the_hole_e": [-1.07, -0.7], "species'_gain_of_bader_electrons_with_the_hole": 0.93, "correction_for_the_hole's_images_already_included_eV": 0.0}}, {"line": "Co 2p3/2", "atom": "Co4", "which_is": "Co in C11H10Co2O5, bonded to 4 C, and to Pt of the surface", "atoms_like_it_with_itself": 1, "bond_lengths_ang": {"C": [1.72, 1.92, 1.92, 1.97], "surface Pt": [2.78]}, "height_over_the_clean_face's_outermost_heavy_atom_ang": 2.3, "binding_energy_eV": {"r²SCAN": 779.13, "RPBE": 779.15, "PBEsol": 779.16}, "shifts": [{"from": "free CCTBA's Co bonded to 5 C and Co", "eV": {"r²SCAN": -1.95, "RPBE": -2.05, "PBEsol": -1.86}, "initial-state_part_in_r²SCAN_eV": 0.34, "final-state_part_in_r²SCAN_eV": -2.29}], "in_r²SCAN": {"bader_charge_without_and_with_the_hole_e": [0.6, 0.43], "species'_gain_of_bader_electrons_with_the_hole": 1.02, "correction_for_the_hole's_images_already_included_eV": 0.0}}, {"line": "C 1s", "atom": "C5", "which_is": "C in C11H10Co2O5, bonded to O and Co, and to Pt of the surface", "atoms_like_it_with_itself": 3, "bond_lengths_ang": {"O": [1.17], "Co": [1.97], "surface Pt": [1.96]}, "height_over_the_clean_face's_outermost_heavy_atom_ang": 2.1, "binding_energy_eV": {"r²SCAN": 285.75, "RPBE": 285.65, "PBEsol": 285.87}, "shifts": [{"from": "free CCTBA's C bonded to O and Co (the mean of 6 such atoms, at 293.23 eV in r²SCAN, which lie from 293.15 to 293.38)", "eV": {"r²SCAN": -1.69, "RPBE": -1.71, "PBEsol": -1.54}, "initial-state_part_in_r²SCAN_eV": 0.95, "final-state_part_in_r²SCAN_eV": -2.64}], "in_r²SCAN": {"bader_charge_without_and_with_the_hole_e": [0.93, 0.25], "species'_gain_of_bader_electrons_with_the_hole": 1.07, "range_of_the_like_atoms'_initial-state_shifts_from_this_one_eV": [-0.13, 0.05], "correction_for_the_hole's_images_already_included_eV": 0.0}}, {"line": "C 1s", "atom": "C6", "which_is": "C in C11H10Co2O5, bonded to H, C and Co, and to Pt of the surface", "atoms_like_it_with_itself": 1, "bond_lengths_ang": {"H": [1.09], "C": [1.37], "Co": [1.96], "surface Pt": [2.07]}, "height_over_the_clean_face's_outermost_heavy_atom_ang": 2.2, "binding_energy_eV": {"r²SCAN": 283.49, "RPBE": 283.54, "PBEsol": 283.69}, "shifts": [{"from": "free CCTBA's C bonded to H, C and 2 Co", "eV": {"r²SCAN": -0.91, "RPBE": -1.01, "PBEsol": -0.85}, "initial-state_part_in_r²SCAN_eV": 1.34, "final-state_part_in_r²SCAN_eV": -2.25}], "in_r²SCAN": {"bader_charge_without_and_with_the_hole_e": [-0.29, -1.19], "species'_gain_of_bader_electrons_with_the_hole": 1.03, "correction_for_the_hole's_images_already_included_eV": 0.0}}, {"line": "C 1s", "atom": "C7", "which_is": "C in C11H10Co2O5, bonded to O and Co", "atoms_like_it_with_itself": 1, "bond_lengths_ang": {"O": [1.14], "Co": [1.75]}, "height_over_the_clean_face's_outermost_heavy_atom_ang": 3.1, "binding_energy_eV": {"r²SCAN": 285.8, "RPBE": 285.59, "PBEsol": 285.8}, "shifts": [{"from": "free CCTBA's C bonded to O and Co (the mean of 6 such atoms, at 293.23 eV in r²SCAN, which lie from 293.15 to 293.38)", "eV": {"r²SCAN": -1.64, "RPBE": -1.77, "PBEsol": -1.61}, "initial-state_part_in_r²SCAN_eV": 0.64, "final-state_part_in_r²SCAN_eV": -2.28}], "in_r²SCAN": {"bader_charge_without_and_with_the_hole_e": [1.02, 0.4], "species'_gain_of_bader_electrons_with_the_hole": 0.97, "correction_for_the_hole's_images_already_included_eV": 0.0}}, {"line": "C 1s", "atom": "C8", "which_is": "C in C11H10Co2O5, bonded to O and Co", "atoms_like_it_with_itself": 1, "bond_lengths_ang": {"O": [1.14], "Co": [1.72]}, "height_over_the_clean_face's_outermost_heavy_atom_ang": 3.7, "binding_energy_eV": {"r²SCAN": 286.19, "RPBE": 285.98, "PBEsol": 286.18}, "shifts": [{"from": "free CCTBA's C bonded to O and Co (the mean of 6 such atoms, at 293.23 eV in r²SCAN, which lie from 293.15 to 293.38)", "eV": {"r²SCAN": -1.26, "RPBE": -1.39, "PBEsol": -1.23}, "initial-state_part_in_r²SCAN_eV": 1.0, "final-state_part_in_r²SCAN_eV": -2.26}], "in_r²SCAN": {"bader_charge_without_and_with_the_hole_e": [1.07, 0.41], "species'_gain_of_bader_electrons_with_the_hole": 0.98, "correction_for_the_hole's_images_already_included_eV": -0.01}}, {"line": "C 1s", "atom": "C9", "which_is": "C in C11H10Co2O5, bonded to 2 C and 2 Co", "atoms_like_it_with_itself": 1, "bond_lengths_ang": {"C": [1.37, 1.52], "Co": [1.92, 2.08]}, "height_over_the_clean_face's_outermost_heavy_atom_ang": 3.2, "binding_energy_eV": {"r²SCAN": 283.3, "RPBE": 283.37, "PBEsol": 283.56}, "shifts": [{"from": "free CCTBA's C bonded to 2 C and 2 Co", "eV": {"r²SCAN": -1.23, "RPBE": -1.33, "PBEsol": -1.17}, "initial-state_part_in_r²SCAN_eV": 0.97, "final-state_part_in_r²SCAN_eV": -2.2}], "in_r²SCAN": {"bader_charge_without_and_with_the_hole_e": [-0.23, -1.14], "species'_gain_of_bader_electrons_with_the_hole": 0.96, "correction_for_the_hole's_images_already_included_eV": -0.01}}, {"line": "Pt 4f7/2", "atom": "Pt10", "which_is": "surface Pt bonded to 9 Pt, and to C and 2 Co of the species", "atoms_like_it_with_itself": 1, "bond_lengths_ang": {"Pt": "2.71 to 2.99", "species C": [2.07], "species Co": [2.52, 2.78]}, "height_over_the_clean_face's_outermost_heavy_atom_ang": 0.2, "binding_energy_eV": {"r²SCAN": 71.69, "RPBE": 71.61, "PBEsol": 71.58}, "shifts": [{"from": "the substrate's own line", "eV": {"r²SCAN": 0.62, "RPBE": 0.55, "PBEsol": 0.51}, "initial-state_part_in_r²SCAN_eV": 0.32, "final-state_part_in_r²SCAN_eV": 0.3}], "in_r²SCAN": {"bader_charge_without_and_with_the_hole_e": [-0.07, -0.01], "correction_for_the_hole's_images_already_included_eV": 0.0}}, {"line": "Pt 4f7/2", "atom": "Pt11", "which_is": "surface Pt bonded to 9 Pt, and to C of the species", "atoms_like_it_with_itself": 3, "bond_lengths_ang": {"Pt": "2.70 to 2.85", "species C": [2.08]}, "height_over_the_clean_face's_outermost_heavy_atom_ang": 0.1, "binding_energy_eV": {"r²SCAN": 71.22, "RPBE": 71.18, "PBEsol": 71.17}, "shifts": [{"from": "the substrate's own line", "eV": {"r²SCAN": 0.16, "RPBE": 0.12, "PBEsol": 0.1}, "initial-state_part_in_r²SCAN_eV": -0.17, "final-state_part_in_r²SCAN_eV": 0.33}], "in_r²SCAN": {"bader_charge_without_and_with_the_hole_e": [0.06, 0.12], "range_of_the_like_atoms'_initial-state_shifts_from_this_one_eV": [-0.02, 0.05], "correction_for_the_hole's_images_already_included_eV": 0.0}}, {"line": "Pt 4f7/2", "atom": "Pt12", "which_is": "surface Pt bonded to 9 Pt, and to C of the species", "atoms_like_it_with_itself": 3, "bond_lengths_ang": {"Pt": "2.71 to 2.99", "species C": [1.97]}, "height_over_the_clean_face's_outermost_heavy_atom_ang": 0.2, "binding_energy_eV": {"r²SCAN": 71.75, "RPBE": 71.68, "PBEsol": 71.65}, "shifts": [{"from": "the substrate's own line", "eV": {"r²SCAN": 0.69, "RPBE": 0.61, "PBEsol": 0.59}, "initial-state_part_in_r²SCAN_eV": 0.32, "final-state_part_in_r²SCAN_eV": 0.37}], "in_r²SCAN": {"bader_charge_without_and_with_the_hole_e": [-0.01, 0.05], "range_of_the_like_atoms'_initial-state_shifts_from_this_one_eV": [-0.04, 0.04], "correction_for_the_hole's_images_already_included_eV": 0.0}}, {"line": "Pt 4f7/2", "atom": "Pt13", "which_is": "surface Pt bonded to 9 Pt, and to Co of the species", "atoms_like_it_with_itself": 1, "bond_lengths_ang": {"Pt": "2.72 to 2.99", "species Co": [2.49]}, "height_over_the_clean_face's_outermost_heavy_atom_ang": 0.0, "binding_energy_eV": {"r²SCAN": 70.98, "RPBE": 70.94, "PBEsol": 70.94}, "shifts": [{"from": "the substrate's own line", "eV": {"r²SCAN": -0.08, "RPBE": -0.12, "PBEsol": -0.12}, "initial-state_part_in_r²SCAN_eV": -0.24, "final-state_part_in_r²SCAN_eV": 0.16}], "in_r²SCAN": {"bader_charge_without_and_with_the_hole_e": [-0.12, -0.06], "correction_for_the_hole's_images_already_included_eV": 0.0}}], "agreement_of_the_functionals": {"shifts_whose_sign_they_agree_on": 12, "shifts_whose_sign_they_disagree_on": 0, "other_shifts_within_0.1_eV_of_zero_in_one_or_more": 1, "their_mean_span": "0.14 eV, or 10% of the shifts' mean size"}, "clean_face's_top_atoms'_binding_energies_in_r²SCAN_eV": ["Pt bonded to 9 Pt, 0.0 Å deep: 70.72", "Pt bonded to 12 Pt, 2.3 Å deep: 71.01"], "structure": {"about": "In Å, with z along the outward normal. The atoms with lines are numbered, and the rest of the species and the slab's nearest atoms follow.", "cell_ang": [[11.102, 0.0, 0.0], [-5.551, 9.615, 0.0], [0.0, 0.0, 24.0]], "atoms": ["Co1 0.00 0.00 0.00", "C2 -0.23 -4.63 -0.65", "O3 -0.21 -4.64 0.52", "Co4 2.78 0.02 0.20", "C5 4.26 1.31 0.06", "C6 0.96 1.71 0.12", "C7 -0.55 -1.25 1.09", "C8 3.65 -0.51 1.60", "C9 1.42 0.97 1.18", "Pt10 1.27 1.14 -1.85", "Pt11 -0.15 -6.21 -2.01", "Pt12 2.57 -1.52 -1.89", "Pt13 -0.24 -1.43 -2.02", "C 0.13 2.31 2.85", "C 1.33 1.37 2.64", "C 2.61 2.14 3.02", "C 1.16 0.15 3.55", "C -1.66 0.86 0.07", "O -2.44 1.18 0.88", "O -0.94 -2.05 1.81", "O 4.29 -0.91 2.45", "C 2.34 -1.84 0.04", "O 2.18 -2.76 0.75", "O 4.95 1.89 0.80", "H 0.06 2.54 3.92", "H -0.80 1.84 2.54", "H 0.25 3.25 2.31", "H 2.78 2.98 2.34", "H 2.48 2.55 4.02", "H 3.50 1.52 3.02", "H 0.16 -0.27 3.45", "H 1.88 -0.64 3.35", "H 1.28 0.46 4.59", "H 0.51 2.70 0.21", "Pt 4.07 1.06 -1.87", "Pt -1.62 1.00 -1.91", "Pt -1.62 -3.78 -1.94", "Pt 1.20 -3.86 -2.02", "Pt -0.19 3.48 -2.12", "Pt 2.59 3.50 -2.10", "Pt 4.00 -3.83 -2.09", "Pt -3.00 -1.42 -2.07", "Pt -0.18 -2.98 -4.32", "Pt 1.22 -8.61 -2.10", "Pt -1.56 -0.59 -4.32", "Pt 1.22 -0.58 -4.24", "Pt 2.64 -6.22 -2.08", "Pt -0.23 -7.81 -4.31", "Pt 2.57 -2.96 -4.31", "Pt 5.38 -1.42 -2.07", "Pt 2.58 1.78 -4.26", "Pt 1.21 -5.42 -4.36", "Pt -1.56 -5.39 -4.34", "Pt 3.95 -0.58 -4.27", "Pt -0.16 1.78 -4.29"]}, "run_times": ["the ground state of a slab in VASP, in PBEsol and then RPBE and then r²SCAN (94 atoms): 2,230 s on 16 vCPUs (AMD EPYC).", "a core hole of a slab in VASP, in PBEsol and then RPBE and then r²SCAN, 13 runs (94 atoms): 2,104 to 3,802 s each on 16 vCPUs (AMD EPYC, Intel Xeon)."]}